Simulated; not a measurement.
{"formula": "BaCaRh2Si2", "space_group": "P4mm", "property": "orbital make-up of the electronic states", "method": {"name": "r²SCAN+rVV10, with Löwdin's projections of the states", "program": "our DFT code", "known_error": "In our tests on 61 crystals, our DFT code and VASP agreed within 0.05 eV on a centre and 1 point on a share nine times in ten, but another choice of orbitals often changes a share by 10 to 60% of itself, and typically moves a centre by 0.1 eV, or by 0.3 for an early metal's d and 0.7 for a metal's p."}, "notes": ["Our DFT code projects the states on free atoms' orbitals, made orthogonal by Löwdin's method, and our own script averages over energy, so counts and shares are approximate.", "A shell's centre is the mean energy of the middle 80% of its filled states, over all its element's atoms, and its marks are the means around their 10% and 90% points. Its count includes its share of the bonds, so a formally empty shell has one too.", "Energies are from the Fermi level, and states are counted down to −12 eV, or −17 for Ba 5p and Si 3p. A shell may have gaps between its marks, so its centre is a mean and needn't be a level. Weight in a distant band can pull a mark far out, and the centre too.", "Densities of states are of both spins, and are converged to about 5%, except beside narrow peaks and in dips. Those at the Fermi level are averaged over about 0.1 eV, so beside a steep edge they take in its tail.", "The rest of the states lies in shells that aren't named, such as most elements' outer s, or in no orbital, as between the atoms. Most metals' empty p shells aren't projected on, so their neighbours' counts and shares take in part of that weight.", "The empty d shells of Ba and Ca are projected on for the shares, and not for the counts.", "The d shells of Ba and Ca are wide enough to take in part of the neighbours' states, so their weight at the Fermi level can be too high.", "These states are calculated without spin–orbit coupling, which would split Ba 5p."], "caution": "The crystal's structure or ground state is in some doubt; see the notes after the results.", "values": {"filled_shells": {"Ba 5p": {"electrons_per_atom": 6.0, "centre_eV": -13.95, "lower_mark_eV": -14.3, "upper_mark_eV": -13.6}, "Rh 4d": {"electrons_per_atom": 8.5, "centre_eV": -3.4, "lower_mark_eV": -5.6, "upper_mark_eV": -1.7}, "Si 3p": {"electrons_per_atom": 3.1, "centre_eV": -3.23, "lower_mark_eV": -5.4, "upper_mark_eV": -0.8}}, "states_at_the_fermi_level_per_eV_per_atom": 0.45, "mean_states_per_eV_per_atom_in_ranges_from_the_fermi_level": {"−1.5 to 0 eV": 0.42, "−0.3 to 0 eV": 0.38, "0 to 0.3 eV": 0.43, "0 to 1.5 eV": 0.65}, "shares_at_the_fermi_level_percent": {"Ba 5d": 26, "Si 3p": 20, "Rh 4d": 17, "Ca 3d": 16, "the rest": 22}, "states_at_the_fermi_level_per_eV_per_atom_of_its_element": {"Ba 5d": 0.7, "Ca 3d": 0.42, "Rh 4d": 0.23, "Si 3p": 0.27}}, "structure": {"cell": {"a": 4.074, "c": 8.543}, "sites": [["Ba", "1a", 0, 0, 0], ["Ca", "1b", 0.5, 0.5, 0.3808], ["Rh", "2c", 0.5, 0, 0.656], ["Si", "1a", 0, 0, 0.51], ["Si", "1b", 0.5, 0.5, 0.7982]], "relaxed_in": "r²SCAN+rVV10", "starting_structure": "a calculated one from the Open Quantum Materials Database"}, "ground_state": {"method": "r²SCAN+rVV10", "program": "our DFT code", "energy_above_hull_meV_per_atom": 23, "magnetic_order": "ferromagnetic", "kind_of_order_is_decided_in_this_method": false}, "notes_on_the_results": {"notes": ["Within 1.5 eV of the Fermi level the density of states, per eV and atom and averaged over about 0.1 eV, is highest (1.01) at +0.70 eV. Within 1.5 eV of the Fermi level it is lowest (0.31) at −0.85 eV.", "The remaining notes are on the crystal's structure and ground state.", "The magnetic order is undecided, since no order with opposed spins was tried. DFT often gives a metal weak moments that the real one lacks, so this one's may not be real."]}, "run_times": {"this_property": ["Our DFT code, r²SCAN+rVV10 single point with density of states, 4 runs (6 atoms, 324 k-points, 2,048-point k-mesh for the density of states, spin-polarised): 48 to 57 s each on 16 vCPUs (AMD EPYC), summing to 3.6 min.", "Of these, the runs added for the analysis of the shells (methods run: r²SCAN+rVV10) used 29 vCPU-minutes.", "Of these, the runs added for the analysis of the Fermi level (methods run: r²SCAN+rVV10) used 28 vCPU-minutes.", "A calculation may also rest on runs that weren't added for it."]}}